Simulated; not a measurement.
{"formula": "LiLuF4", "space_group": "I4_1/a", "property": "orbital make-up of the electronic states", "method": {"name": "r²SCAN, with Löwdin's projections of the states", "program": "our DFT code", "known_error": "In our tests on 61 crystals, our DFT code and VASP agreed within 0.05 eV on a centre and 1 point on a share nine times in ten, but another choice of orbitals often changes a share by 10 to 60% of itself, and typically moves a centre by 0.1 eV, or by 0.3 for an early metal's d and 0.7 for a metal's p."}, "notes": ["Our DFT code projects the states on free atoms' orbitals, made orthogonal by Löwdin's method, and our own script averages over energy, so counts and shares are approximate.", "A shell's centre is the mean energy of the middle 80% of its filled states, over all its element's atoms, and its marks are the means around their 10% and 90% points. Its count includes its share of the bonds, so a formally empty shell has one too.", "What a shell has below the lowest energy that is counted, as in the 2s bands of N, O and F, is left out, so its count can be short.", "Energies are from the valence-band top, and states are counted down to −12 eV. A shell may have gaps between its marks, so its centre is a mean and needn't be a level. Weight in a distant band can pull a mark far out, and the centre too.", "The shares of the highest filled and the lowest empty state are means over any states that are degenerate with them. Those within 0.3 eV can differ, since a flatter band nearby can outweigh that state.", "The d shell of Lu is wide enough to take in part of the neighbours' states, so its weight in the filled states can be too high.", "r²SCAN puts Lu's filled 4f levels too high, so their centre is too shallow, and their share of the highest filled states can be too high.", "These states are calculated without spin–orbit coupling, which would split Lu 4f.", "The remaining notes are on the crystal's structure and ground state.", "r²SCAN puts Lu's filled 4f levels above fluorine's 2p band, so a fluoride's gap can be too narrow in r²SCAN. In our tests two Lu fluorides' gaps lay 1.2 to 1.3 eV under those with Y in place of Lu, against 0.2 to 0.3 in HSE06.", "The gap of a halide in r²SCAN is typically 25 to 35% too narrow, by our tests."], "caution": "Some of these results are doubtful; see the notes after them.", "structure": {"origin_choice": 2, "cell": {"a": 5.11, "c": 10.511}, "sites": [["Li", "4a", 0, 0.25, 0.125], ["Lu", "4b", 0, 0.25, 0.625], ["F", "16f", 0.1665, 0.033, 0.7942]], "relaxed_in": "r²SCAN", "starting_structure": "a calculated one from the Materials Project"}, "values": {"filled_shells": {"Lu 5d": {"electrons_per_atom": 0.9, "centre_eV": -2.85, "lower_mark_eV": -3.5, "upper_mark_eV": -1.5}, "Lu 4f": {"electrons_per_atom": 14.0, "centre_eV": -0.25, "lower_mark_eV": -0.9, "upper_mark_eV": -0.1}, "F 2p": {"electrons_per_atom": 5.6, "centre_eV": -2.0, "lower_mark_eV": -3.3, "upper_mark_eV": -0.7}}, "shares_within_0.3_eV_of_the_valence_band_top_percent": {"Lu 4f": 87, "F 2p": 13}, "shares_within_0.3_eV_of_the_conduction_band_bottom_percent": {"Lu 5d": 4, "F 2p": 1, "the rest": 95}, "shares_of_the_highest_filled_state_percent": {"Lu 4f": 78, "F 2p": 21, "Lu 5d": 1}, "shares_of_the_lowest_empty_state_percent": {"Lu 5d": 3, "the rest": 97}}, "ground_state": {"method": "r²SCAN", "program": "our DFT code", "energy_above_hull_meV_per_atom": 0, "magnetic_order": "none"}, "notes_on_the_results": {"notes": ["The rest of the states lies in shells that aren't named, such as most elements' outer s, or in no orbital, as between the atoms. At the conduction-band bottom it is so large that the named shells are a poor description. Most metals' empty p shells aren't projected on, so their neighbours' counts and shares take in part of that weight.", "The remaining notes are on the crystal's structure and ground state.", "The crystal's relaxation began in space group C2/c with 12 atoms in the primitive cell, and ended within 0.03 Å of the higher symmetry of space group I4_1/a."]}, "run_times": {"this_property": ["Our DFT code, r²SCAN single point with density of states (12 atoms, 6×6×6 k-mesh, 12×12×12 k-mesh for the density of states): 16 s on 16 vCPUs (AMD EPYC)."]}}